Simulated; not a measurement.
{"series": "A metal's adatom takes a ligand from the terrace and desorbs (the metal and its face: Ru on Ru(10-10); the element that it takes: Cl; the atoms of that element that it already has: 1; the atoms of that element on the cell's terrace: 6)", "what_changes": "its other ligands, which are O atoms", "about": "These values are gathered from the members' own records, and the series may have further members that aren't given here. A pair of members is compared in the methods that have both. The methods disagree on it if two put it in opposite orders, each by more than any stated margin, and it's otherwise too close to tell if one is within that margin. Signs are counted likewise. A percentage is null where the mean size is within the margin. Agreement between methods doesn't show that they're right.", "quantities": [{"quantity": "the barrier to the ligand's uptake, from the lowest earlier minimum, in eV", "methods_and_checks": [{"for": ["0"], "about": "Plane-wave PAW DFT on slabs in the DFT code, with no zero-point terms. A learned potential proposed the structures, r²SCAN+rVV10 converged them, and any other method is a single point on those. This sort of step hasn't been checked against measurements. In a related check of 14 measured bonds of H, O, Cl and I atoms to metals, r²SCAN+rVV10 overbound by a mean 12% (28% in the four with a halogen), where RPBE erred by 5%. The methods' agreement is therefore also counted without them. Each member's path starts from just one arrangement. So a difference of several tenths of an eV, or as much as a barrier itself, may only reflect the side from which the ligand comes, or a missed path."}, {"for": ["1", "2"], "about": "Plane-wave PAW DFT on slabs in the DFT code, with no zero-point terms. A learned potential proposed the structures, r²SCAN+rVV10 converged them, and any other method is a single point on those. This sort of step hasn't been checked against measurements. In a related check of 14 measured bonds of H, O, Cl and I atoms to metals, r²SCAN+rVV10 overbound by a mean 12% (28% in the four with a halogen), where RPBE erred by 5%. RPBE has no dispersion term, so can put a state that dispersion binds, as it does a large adsorbed molecule, far too high. The methods' agreement is therefore also counted without it. Each member's path starts from just one arrangement. So a difference of several tenths of an eV, or as much as a barrier itself, may only reflect the side from which the ligand comes, or a missed path."}], "members": [{"member": "0", "note": "Its own record lists a doubt. Its path ends 0.24 eV above the lowest adsorbed product found.", "r²SCAN+rVV10": 0.02, "rev-vdW-DF2": 0.03, "RPBE": 0.0}, {"member": "1", "note": "Its own record lists a doubt. Its saddle is very loose, or another motion's.", "r²SCAN+rVV10": 0.42, "rev-vdW-DF2": 0.37, "RPBE": 0.33}, {"member": "2", "note": "Its own record lists a doubt. Its saddle is very loose, or another motion's. The barrier counts from before a move of 1.6 Å to the path's start, whose own saddle wasn't located. Its path ends 0.70 eV above the lowest adsorbed product found.", "r²SCAN+rVV10": 0.78, "rev-vdW-DF2": 0.77, "RPBE": 0.96}], "agreement": {"margin": 0.03, "rev-vdW-DF2 against r²SCAN+rVV10": {"on_each_member's_sign": {"agree": 2, "disagree": 0, "too_close_to_tell": 1}, "on_each_pair's_order": {"agree": 3, "disagree": 0}, "mean_difference": -0.0167, "mean_absolute_difference_as_percent_of_the_mean_size": 5.7, "mean_absolute_difference_in_changes_between_members_as_percent_of_their_mean_size": 7.9}, "RPBE against r²SCAN+rVV10": {"on_each_member's_sign": {"agree": 2, "disagree": 0, "too_close_to_tell": 1}, "on_each_pair's_order": {"agree": 3, "disagree": 0}, "mean_difference": 0.0233, "mean_absolute_difference_as_percent_of_the_mean_size": 23.8, "mean_absolute_difference_in_changes_between_members_as_percent_of_their_mean_size": 35.5}}}, {"quantity": "the reaction energy of the ligand's uptake, to the lowest adsorbed product found, in eV", "methods_and_checks": [{"for": ["0"], "about": "Plane-wave PAW DFT on slabs in the DFT code, with no zero-point terms. A learned potential proposed the structures, r²SCAN+rVV10 converged them, and any other method is a single point on those. This sort of step hasn't been checked against measurements. In a related check of 14 measured bonds of H, O, Cl and I atoms to metals, r²SCAN+rVV10 overbound by a mean 12% (28% in the four with a halogen), where RPBE erred by 5%. The methods' agreement is therefore also counted without them."}, {"for": ["1", "2"], "about": "Plane-wave PAW DFT on slabs in the DFT code, with no zero-point terms. A learned potential proposed the structures, r²SCAN+rVV10 converged them, and any other method is a single point on those. This sort of step hasn't been checked against measurements. In a related check of 14 measured bonds of H, O, Cl and I atoms to metals, r²SCAN+rVV10 overbound by a mean 12% (28% in the four with a halogen), where RPBE erred by 5%. RPBE has no dispersion term, so can put a state that dispersion binds, as it does a large adsorbed molecule, far too high. The methods' agreement is therefore also counted without it."}], "members": [{"member": "0", "note": "Its own record lists a doubt.", "r²SCAN+rVV10": -0.26, "rev-vdW-DF2": -0.17, "RPBE": -0.12}, {"member": "1", "note": "Its own record lists a doubt.", "r²SCAN+rVV10": 0.27, "rev-vdW-DF2": 0.19, "RPBE": -0.15}, {"member": "2", "note": "Its own record lists a doubt.", "r²SCAN+rVV10": 0.07, "rev-vdW-DF2": 0.06, "RPBE": 0.29}], "agreement": {"margin": 0.03, "all methods but RPBE": {"on_each_member's_sign": {"agree": 3, "disagree": 0}, "on_each_pair's_order": {"agree": 3, "disagree": 0}}, "all methods": {"on_each_member's_sign": {"agree": 2, "disagree": 1}, "on_each_pair's_order": {"agree": 1, "disagree": 1, "too_close_to_tell": 1}}, "rev-vdW-DF2 against r²SCAN+rVV10": {"on_each_member's_sign": {"agree": 3, "disagree": 0}, "on_each_pair's_order": {"agree": 3, "disagree": 0}, "mean_difference": 0.0, "mean_absolute_difference_as_percent_of_the_mean_size": 30.0, "mean_absolute_difference_in_changes_between_members_as_percent_of_their_mean_size": 32.1}, "RPBE against r²SCAN+rVV10": {"on_each_member's_sign": {"agree": 2, "disagree": 1}, "on_each_pair's_order": {"agree": 1, "disagree": 1, "too_close_to_tell": 1}, "mean_difference": -0.02, "mean_absolute_difference_as_percent_of_the_mean_size": 130.0, "mean_absolute_difference_in_changes_between_members_as_percent_of_their_mean_size": 120.8}}}, {"quantity": "the desorption energy of the lowest adsorbed product found, in eV", "methods_and_checks": [{"for": ["0"], "about": "Plane-wave PAW DFT on slabs in the DFT code, with no zero-point terms. A learned potential proposed the structures, r²SCAN+rVV10 converged them, and any other method is a single point on those. This sort of step hasn't been checked against measurements. In a related check of 14 measured bonds of H, O, Cl and I atoms to metals, r²SCAN+rVV10 overbound by a mean 12% (28% in the four with a halogen), where RPBE erred by 5%. The methods' agreement is therefore also counted without them."}, {"for": ["1", "2"], "about": "Plane-wave PAW DFT on slabs in the DFT code, with no zero-point terms. A learned potential proposed the structures, r²SCAN+rVV10 converged them, and any other method is a single point on those. This sort of step hasn't been checked against measurements. In a related check of 14 measured bonds of H, O, Cl and I atoms to metals, r²SCAN+rVV10 overbound by a mean 12% (28% in the four with a halogen), where RPBE erred by 5%. RPBE has no dispersion term, so can put a state that dispersion binds, as it does a large adsorbed molecule, far too high. The methods' agreement is therefore also counted without it."}], "members": [{"member": "0", "note": "Its own record lists a doubt.", "r²SCAN+rVV10": 5.11, "rev-vdW-DF2": 5.28, "RPBE": 3.17}, {"member": "1", "note": "Its own record lists a doubt.", "r²SCAN+rVV10": 5.4, "rev-vdW-DF2": 5.06, "RPBE": 2.86}, {"member": "2", "note": "Its own record lists a doubt.", "r²SCAN+rVV10": 6.1, "rev-vdW-DF2": 5.45, "RPBE": 2.66}], "agreement": {"margin": 0.03, "all methods but RPBE": {"on_each_member's_sign": {"agree": 3, "disagree": 0}, "on_each_pair's_order": {"agree": 2, "disagree": 1}}, "all methods": {"on_each_member's_sign": {"agree": 3, "disagree": 0}, "on_each_pair's_order": {"agree": 0, "disagree": 3}}, "rev-vdW-DF2 against r²SCAN+rVV10": {"on_each_member's_sign": {"agree": 3, "disagree": 0}, "on_each_pair's_order": {"agree": 2, "disagree": 1}, "mean_difference": -0.273, "mean_absolute_difference_as_percent_of_the_mean_size": 7.0, "mean_absolute_difference_in_changes_between_members_as_percent_of_their_mean_size": 82.8}, "RPBE against r²SCAN+rVV10": {"on_each_member's_sign": {"agree": 3, "disagree": 0}, "on_each_pair's_order": {"agree": 0, "disagree": 3}, "mean_difference": -2.64, "mean_absolute_difference_as_percent_of_the_mean_size": 47.7, "mean_absolute_difference_in_changes_between_members_as_percent_of_their_mean_size": 151.5}}}, {"quantity": "the reaction energy, to the product in the gas, in eV", "methods_and_checks": [{"for": ["0"], "about": "Plane-wave PAW DFT on slabs in the DFT code, with no zero-point terms. A learned potential proposed the structures, r²SCAN+rVV10 converged them, and any other method is a single point on those. This sort of step hasn't been checked against measurements. In a related check of 14 measured bonds of H, O, Cl and I atoms to metals, r²SCAN+rVV10 overbound by a mean 12% (28% in the four with a halogen), where RPBE erred by 5%. The methods' agreement is therefore also counted without them."}, {"for": ["1", "2"], "about": "Plane-wave PAW DFT on slabs in the DFT code, with no zero-point terms. A learned potential proposed the structures, r²SCAN+rVV10 converged them, and any other method is a single point on those. This sort of step hasn't been checked against measurements. In a related check of 14 measured bonds of H, O, Cl and I atoms to metals, r²SCAN+rVV10 overbound by a mean 12% (28% in the four with a halogen), where RPBE erred by 5%. RPBE has no dispersion term, so can put a state that dispersion binds, as it does a large adsorbed molecule, far too high. The methods' agreement is therefore also counted without it."}], "members": [{"member": "0", "note": "Its own record lists a doubt.", "r²SCAN+rVV10": 4.85, "rev-vdW-DF2": 5.11, "RPBE": 3.05}, {"member": "1", "note": "Its own record lists a doubt.", "r²SCAN+rVV10": 5.67, "rev-vdW-DF2": 5.24, "RPBE": 2.71}, {"member": "2", "note": "Its own record lists a doubt.", "r²SCAN+rVV10": 6.17, "rev-vdW-DF2": 5.51, "RPBE": 2.95}], "agreement": {"margin": 0.03, "all methods but RPBE": {"on_each_member's_sign": {"agree": 3, "disagree": 0}, "on_each_pair's_order": {"agree": 3, "disagree": 0}}, "all methods": {"on_each_member's_sign": {"agree": 3, "disagree": 0}, "on_each_pair's_order": {"agree": 1, "disagree": 2}}, "rev-vdW-DF2 against r²SCAN+rVV10": {"on_each_member's_sign": {"agree": 3, "disagree": 0}, "on_each_pair's_order": {"agree": 3, "disagree": 0}, "mean_difference": -0.277, "mean_absolute_difference_as_percent_of_the_mean_size": 8.1, "mean_absolute_difference_in_changes_between_members_as_percent_of_their_mean_size": 69.7}, "RPBE against r²SCAN+rVV10": {"on_each_member's_sign": {"agree": 3, "disagree": 0}, "on_each_pair's_order": {"agree": 1, "disagree": 2}, "mean_difference": -2.66, "mean_absolute_difference_as_percent_of_the_mean_size": 47.8, "mean_absolute_difference_in_changes_between_members_as_percent_of_their_mean_size": 107.6}}}]}